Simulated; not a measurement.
{"formula": "CaLa2ZrO6", "space_group": "R-3", "property": "band gap", "method": {"name": "HSE06, without phonons or spin–orbit coupling, but for the values that name the coupling", "program": "dft"}, "notes": ["Coordinates of k are in the reciprocal axes of the conventional cell."], "structure": {"cell": {"a": 5.985, "c": 14.381}, "sites": [["Ca", "3a", 0, 0, 0], ["La", "6c", 0, 0, 0.2661], ["Zr", "3b", 0, 0, 0.5], ["O", "18f", 0.04, 0.2999, 0.5868]], "relaxed_in": "r²SCAN", "starting_structure": "a calculated one from the Alexandria database"}, "values": {"band_gap_eV": 5.91, "gap_type": "indirect", "valence_top_at": "zone-boundary point k = (0.5, 0, 0.5)", "conduction_bottom_at": "Γ", "least_direct_gap_eV": 5.97, "least_direct_gap_at": "zone-boundary point k = (0.5, 0, 0.5)", "band_gap_with_spin_orbit_eV": 5.91}, "ground_state": {"method": "r²SCAN", "program": "dft", "energy_above_hull_meV_per_atom": 39, "band_gap_eV": 4.8, "magnetic_order": "none"}, "notes_on_the_results": {"notes": ["Spin–orbit coupling doesn't change the gap in r²SCAN on this structure, and so is taken not to change HSE06's."], "on_the_method": {"known_error": "In our tests on crystals other than halides to which it gave 4 to 6 eV, HSE06 missed 14 measured band gaps by 0.4 eV on average, nearly always too narrow, and 28 edges of absorption by as much, either way."}}, "run_times": {"this_property": ["HSE06 single point with band energies (10 atoms, 50 k-points, bands at 5 k-points): 14 s on 16 vCPUs (AMD EPYC).", "r²SCAN+SOC single point with band energies (10 atoms, 4×4×4 k-mesh, with a search for the band edges over many further k-points): 7 s on 16 vCPUs (AMD EPYC).", "Together these used 5.6 vCPU-minutes.", "Of these, the runs added for a study of the band edges with spin–orbit coupling (methods run: r²SCAN+SOC) used 1.9 vCPU-minutes.", "A calculation may also rest on runs that weren't added for it."]}}